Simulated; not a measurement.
{"formula": "Ba2SrF6", "space_group": "Immm", "property": "orbital make-up of the electronic states", "method": {"name": "r²SCAN, with Löwdin's projections of the states", "program": "our DFT code", "known_error": "In our tests on 61 crystals, our DFT code and VASP agreed within 0.05 eV on a centre and 1 point on a share nine times in ten, but another choice of orbitals often changes a share by 10 to 60% of itself, and typically moves a centre by 0.1 eV, or by 0.3 for an early metal's d and 0.7 for a metal's p."}, "notes": ["Our DFT code projects the states on free atoms' orbitals, made orthogonal by Löwdin's method, and our own script averages over energy, so counts and shares are approximate.", "A shell's centre is the mean energy of the middle 80% of its filled states, over all its element's atoms, and its marks are the means around their 10% and 90% points. Its count includes its share of the bonds, so a formally empty shell has one too.", "What a shell has below the lowest energy that is counted, as in the 2s bands of N, O and F, is left out, so its count can be short.", "Energies are from the valence-band top, and states are counted down to −12 eV, or −17 for Ba 5p. A shell may have gaps between its marks, so its centre is a mean and needn't be a level. Weight in a distant band can pull a mark far out, and the centre too.", "The shares of the highest filled and the lowest empty state are means over any states that are degenerate with them. Those within 0.3 eV can differ, since a flatter band nearby can outweigh that state.", "The empty d shells of Ba and Sr are projected on for the shares, and not for the counts.", "The d shells of Ba and Sr are wide enough to take in part of the neighbours' states, so their weight in the filled states can be too high.", "These states are calculated without spin–orbit coupling, which would split Ba 5p.", "The remaining notes are on the crystal's structure and ground state.", "The gap of a halide in r²SCAN is typically 25 to 35% too narrow, by our tests."], "caution": "Some of these results are doubtful; see the notes after them.", "values": {"filled_shells": {"Ba 5p": {"electrons_per_atom": 5.9, "centre_eV": -8.08, "lower_mark_eV": -8.2, "upper_mark_eV": -6.6}, "F 2p": {"electrons_per_atom": 5.8, "centre_eV": -0.71, "lower_mark_eV": -1.4, "upper_mark_eV": -0.1}}, "shares_within_0.3_eV_of_the_valence_band_top_percent": {"F 2p": 96, "Ba 5d": 1, "the rest": 4}, "shares_within_0.3_eV_of_the_conduction_band_bottom_percent": {"Ba 5d": 1, "F 2p": 1, "Sr 4d": 1, "the rest": 97}, "shares_of_the_highest_filled_state_percent": {"F 2p": 96, "the rest": 4}, "shares_of_the_lowest_empty_state_percent": {"Ba 5d": 1, "the rest": 99}}, "structure": {"cell": {"a": 4.285, "b": 6.078, "c": 12.823}, "sites": [["Ba", "4i", 0, 0, 0.3352], ["Sr", "2a", 0, 0, 0], ["F", "4h", 0, 0.2662, 0.5], ["F", "8l", 0, 0.2416, 0.1601]], "relaxed_in": "r²SCAN", "starting_structure": "a calculated one from the Alexandria database"}, "ground_state": {"method": "r²SCAN", "program": "our DFT code", "energy_above_hull_meV_per_atom": 12, "magnetic_order": "none"}, "notes_on_the_results": {"notes": ["The highest energy at which Ba 5p holds most of the states is −7.84 eV, and the next band begins 6.10 eV above that.", "The rest of the states lies in shells that aren't named, such as most elements' outer s, or in no orbital, as between the atoms. At the conduction-band bottom it is so large that the named shells are a poor description. Most metals' empty p shells aren't projected on, so their neighbours' counts and shares take in part of that weight."]}, "run_times": {"this_property": ["Our DFT code, r²SCAN single point with density of states, 2 runs (9 atoms, 6×6×6 k-mesh, 14×14×14 k-mesh for the density of states): 21 to 22 s each on 16 vCPUs (AMD EPYC).", "Of these, the runs added for the analysis of the shells (methods run: r²SCAN) used 5.9 vCPU-minutes.", "Of these, the runs added for the analysis of the band edges (methods run: r²SCAN) used 5.6 vCPU-minutes.", "A calculation may also rest on runs that weren't added for it."]}}